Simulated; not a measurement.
{"material": "amorphous Al₆₀Zn₂₇P₁₃ oxide", "nominal_atomic_percent": {"Al": 24.05, "O": 59.92, "P": 5.21, "Zn": 10.82}, "how_its_cells_were_made": "The learned potential PET-MAD-S 1.6 cooled 6 melts of about 100 atoms (starting temperature 3000 to 3700 K) at 66 to 81 K/ps, with its pressure corrected to DFT's, to 45% of their starting temperature, and then to 300 K in a few ps. VASP, in r²SCAN+rVV10 without spin, then relaxed each glass's atoms and volume at 0 K. Springs kept the hot anions from pairing. So fast a quench leaves more disorder than a real glass has, and the composition may really crystallise or unmix.", "cell": "Number 5 of 6. One cell's values scatter about the glass's.", "atoms_in_the_cell": {"Al": 23, "O": 58, "P": 5, "Zn": 11}, "structure": {"method": "A learned potential's quench, last relaxed in r²SCAN+rVV10 by our DFT code.", "cubic_cell_side_angstrom": 10.462, "positions_angstrom": {"Al": [[1.75, 5.65, 6.02], [4.39, 3.35, 7.99], [3.29, 7.89, 3.18], [2.41, 1.08, 7.15], [6.28, 9.72, 6.97], [7.18, 2.45, 6.6], [4.2, 1.8, 10.31], [3.0, 9.19, 9.52], [2.23, 4.95, 3.47], [5.85, 8.9, 1.89], [7.64, 6.31, 3.08], [8.58, 8.93, 3.02], [3.99, 6.55, 7.57], [5.71, 10.26, 10.16], [8.47, 10.1, 5.47], [10.11, 6.95, 7.54], [3.47, 2.17, 2.9], [5.34, 3.84, 2.02], [5.66, 7.76, 9.22], [7.21, 6.99, 6.54], [10.06, 1.66, 7.51], [0.3, 7.8, 4.43], [0.48, 2.56, 2.5]], "O": [[4.14, 6.61, 4.15], [2.16, 5.83, 10.15], [0.91, 4.23, 2.5], [6.91, 2.99, 2.57], [5.82, 1.52, 9.65], [9.25, 2.34, 3.11], [9.86, 9.48, 4.26], [6.25, 9.4, 8.68], [5.17, 4.59, 5.31], [1.18, 2.3, 7.31], [1.8, 1.64, 3.18], [8.1, 5.68, 1.37], [7.61, 2.87, 4.96], [5.96, 4.6, 0.48], [7.64, 8.69, 6.33], [7.08, 0.72, 6.42], [0.22, 7.86, 6.19], [8.52, 4.71, 3.62], [6.91, 6.74, 9.93], [9.22, 9.62, 1.51], [2.37, 4.25, 5.13], [4.91, 9.45, 5.96], [4.5, 1.64, 4.16], [7.5, 10.17, 3.92], [0.52, 1.83, 0.92], [10.1, 1.03, 9.19], [3.88, 7.82, 8.79], [8.61, 2.22, 0.29], [0.3, 6.89, 1.06], [2.16, 10.09, 8.26], [2.07, 0.04, 5.78], [6.47, 10.43, 1.29], [9.26, 7.2, 3.47], [3.88, 0.09, 10.22], [0.03, 3.51, 9.59], [1.85, 8.6, 3.84], [10.21, 8.15, 8.8], [3.89, 2.0, 6.99], [7.12, 7.92, 2.53], [4.5, 2.28, 1.47], [8.58, 6.16, 7.2], [9.71, 0.25, 6.57], [3.39, 3.01, 9.43], [1.12, 6.16, 4.36], [6.67, 6.53, 4.86], [3.67, 4.01, 2.87], [3.55, 4.89, 7.73], [0.65, 5.43, 7.47], [5.76, 6.88, 7.53], [5.25, 8.49, 0.33], [2.08, 8.35, 0.32], [6.12, 3.35, 7.66], [8.69, 2.75, 7.49], [5.94, 5.38, 2.97], [2.82, 7.04, 6.4], [2.63, 6.61, 2.04], [4.51, 9.09, 2.98], [8.01, 4.56, 9.59]], "P": [[10.07, 2.17, 10.21], [5.37, 5.74, 4.39], [7.24, 5.42, 0.12], [1.81, 6.87, 0.7], [8.04, 3.24, 3.57]], "Zn": [[3.08, 8.9, 5.96], [1.86, 4.26, 8.92], [0.52, 9.45, 7.37], [8.12, 0.83, 1.6], [9.31, 4.5, 8.04], [3.85, 3.04, 5.35], [7.16, 2.8, 9.38], [1.19, 0.01, 4.11], [5.47, 10.45, 4.34], [9.89, 8.63, 0.1], [10.09, 5.64, 2.4]]}}, "density": {"method": "The volume that VASP's r²SCAN+rVV10 gave after the learned potential's quench.", "known_error": "It was 4% from the measured density (root mean square) in 45 oxide glasses and dense films.", "g_per_cm3": 3.51}, "thermal_conductivity": {"method": "Calculated by the harmonic theory of Allen and Feldman, in r²SCAN+rVV10 without spin, by our plane-wave PAW DFT code. That relaxed the cell's atoms again at its volume, to 0.003 eV/Å, and found its force constants by perturbation theory, at 500 eV and Γ. They were interpolated to 4×4×4 wavevectors, with the long-ranged forces of the Born charges. A mode's diffusivity sums its couplings to the others by the heat flux, and we gave that sum's delta function a Gaussian's standard deviation of 1.4 meV, which is four spacings of the lower half of the modes. The modes have Bose–Einstein statistics, and the structure is frozen at every temperature. Anharmonicity, the long free paths of sound waves, any electrons' heat and a film's interfaces are left out.", "known_error": "It usually reads low, and it failed its check on films. For about 55 bulk oxide glasses at room temperature, it gave a median 0.8 of the measured value, and 0.65 to 1.1 for eight in ten. About a quarter of those were measured as diffusivities, which we multiplied by our own heat capacities. For 19 oxide and nitride films the median was 0.8 too, but that range was 0.5 to 1.6, and it predicted the changes between one laboratory's films no better than assuming none. In–Zn and In–Ga–Zn oxides read 0.45 to 0.75, and no oxide of Hf or Zr could be checked. Other temperatures are nearly unchecked, and the cold values can be much lower still, as Si₃N₄'s was at 100 K.", "at_300_k_w_per_m_k": 0.996, "along_x_y_and_z_at_300_k_w_per_m_k": [0.976, 0.954, 1.06], "by_temperature_w_per_m_k": {"100 K": 0.474, "150 K": 0.673, "200 K": 0.817, "250 K": 0.921, "300 K": 0.996, "400 K": 1.09, "500 K": 1.15, "600 K": 1.18}}, "dielectric_response": {"method": "Perturbation theory in r²SCAN+rVV10 by our DFT code, on a shifted 2×2×2 mesh, with the ions' part from the harmonic modes at Γ. One soft mode can dominate that part in a cell.", "known_error": "These weren't themselves checked against measurements. In 356 oxide cells both constants were a median 2% above those of a method in VASP, whose static constant erred by about 25% against measured oxides. That one was 1.6 to 1.8 times too high for five of nine films with much La or Zr, and only 0.4 to 0.6 of the four highest measured constants, those of Nb₂O₅, SrTa₂O₆, LaLuO₃ and a bismuth borate.", "electronic_dielectric_constant": 2.83, "static_dielectric_constant": 8.91, "mean_born_charges_e": {"Al": 2.72, "O": -1.79, "P": 3.52, "Zn": 2.12}}, "run_times": ["r²SCAN+rVV10 relaxation, perturbation theory with a field and Allen–Feldman sums in our DFT code (97 atoms): 378 s on 16 vCPUs (AMD EPYC)."]}